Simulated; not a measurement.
{"formula": "LaIrIn3", "space_group": "Pnma", "property": "Bader charges", "method": {"name": "r²SCAN, with Bader's analysis of the density", "program": "our DFT code", "known_error": "In our tests on over 100 crystals, our DFT code's and VASP's mean charges of an element differed by 0.01 e in the median, and by about 0.3 e at most, in perchlorates, where our DFT code's match a calculation with all the electrons."}, "notes": ["Sites are numbered by element in the order of the structure's list, and are given only where an element's atoms differ by 0.05 e or more.", "A Bader charge is not an oxidation state: in a salt it's usually smaller, and in an alloy it also counts how the atoms share the space.", "Our own script averages the atoms' charges, and gives any maximum of the density on a bond between two like atoms of a non-metal or metalloid to those atoms.", "Electrons between the atoms, as in an electride, count as an atom's unless the density has a maximum there.", "The values leave out spin–orbit coupling."], "structure": {"cell": {"a": 9.13, "b": 4.495, "c": 11.769}, "sites": [["La", "4c", 0.2053, 0.25, 0.0042], ["Ir", "4c", 0.1198, 0.25, 0.3586], ["In", "4c", 0.0538, 0.25, 0.5869], ["In", "4c", 0.3519, 0.25, 0.7116], ["In", "4c", 0.3987, 0.25, 0.2917]], "relaxed_in": "r²SCAN", "starting_structure": "a calculated one from the Alexandria database"}, "values": {"mean_charges_e": {"La": 1.44, "Ir": -1.5, "In": 0.02}, "charges_of_unlike_sites_e": {"In1": 0.19, "In2": -0.18, "In3": 0.05}, "mean_basin_volumes_Å3": {"La": 24.7, "Ir": 25.1, "In": 23.7}}, "ground_state": {"method": "r²SCAN", "program": "our DFT code", "energy_above_hull_meV_per_atom": 37, "magnetic_order": "none"}, "run_times": {"this_property": ["Our DFT code, r²SCAN single point with Bader charges (20 atoms, 192 k-points): 38 s on 16 vCPUs (Intel Xeon)."]}}